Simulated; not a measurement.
{"series": "Core levels of the products of the adsorption of the disubstituted silanes, SiH2X2, on bare Rh(111)", "what_changes": "the group X", "about": "These values are gathered from the members' own records, and the series may have further members that aren't given here. A pair of members is compared in the methods that have both. The methods disagree on it if two put it in opposite orders, each by more than any stated margin, and it's otherwise too close to tell if one is within that margin. Signs are counted likewise. A percentage is null where the mean size is within the margin. Agreement between methods doesn't show that they're right.", "quantities": [{"quantity": "Si 2p3/2 binding energy from the Fermi level, in eV", "methods_and_checks": ["Plane-wave PAW DFT in VASP 6.6.1, as the difference of total energies with and without a core hole, corrected on a surface for the hole's periodic images. Each functional takes the same structure, which r²SCAN+rVV10 in our DFT code relaxed, mostly from a learned potential's proposal. Each element's binding energies are tied to one measured line, so the functionals' agreement on their size shows little, and it's their changes between members that test them. The runs have a frozen core, and on our test molecules r²SCAN's 2p shifts of Al, Si, P and S were on average 6 to 7% larger than all-electron PySCF's, by up to 0.6 eV, and some metals' were off by as large a share or more. A small shift whose initial- and final-state parts nearly cancel can be off by a larger one. A member with unlike atoms of an element gives the sort that its note names. Unless the quantity names an element, that atom can be of another element from one member to the next, as the one that binds comes first. Outside metals each face has its own zero, its vacuum level, so a change of binding energy between faces includes that of their potentials, and spectra wouldn't show it as it stands. Members can differ in their site and coverage, and their own records have the known errors."], "members": [{"member": "SiH2Cl2", "note": "2p3/2 of Si in Cl2Si, bonded to 2 Cl, and to 3 Rh of the surface; its sort is unchecked against measurements", "r²SCAN": 100.42, "RPBE": 100.41, "PBEsol": 100.47}, {"member": "SiH2I2", "note": "2p3/2 of Si in SiH, bonded to H, and to 3 Rh of the surface; its sort is unchecked against measurements", "r²SCAN": 99.04, "RPBE": 99.13, "PBEsol": 99.23}, {"member": "SiH2(NMe2)2", "note": "2p3/2 of Si in C4H12N2Si, bonded to 2 N, and to 3 Rh of the surface; its sort is unchecked against measurements", "r²SCAN": 99.96, "RPBE": 99.98, "PBEsol": 100.01}], "agreement": {"margin": 0.1, "all methods": {"on_each_member's_sign": {"agree": 3, "disagree": 0}, "on_each_pair's_order": {"agree": 3, "disagree": 0}}, "RPBE against r²SCAN": {"on_each_member's_sign": {"agree": 3, "disagree": 0}, "on_each_pair's_order": {"agree": 3, "disagree": 0}, "mean_difference": 0.0333, "mean_absolute_difference_as_percent_of_the_mean_size": 0.0, "mean_absolute_difference_in_changes_between_members_as_percent_of_their_mean_size": 7.2}, "PBEsol against r²SCAN": {"on_each_member's_sign": {"agree": 3, "disagree": 0}, "on_each_pair's_order": {"agree": 3, "disagree": 0}, "mean_difference": 0.0967, "mean_absolute_difference_as_percent_of_the_mean_size": 0.1, "mean_absolute_difference_in_changes_between_members_as_percent_of_their_mean_size": 10.1}}}, {"quantity": "shift of the named atom's line from the free molecule's, in eV", "methods_and_checks": ["Plane-wave PAW DFT in VASP 6.6.1, as the difference of total energies with and without a core hole, corrected on a surface for the hole's periodic images. Each functional takes the same structure, which r²SCAN+rVV10 in our DFT code relaxed, mostly from a learned potential's proposal. Each element's binding energies are tied to one measured line, so the functionals' agreement on their size shows little, and it's their changes between members that test them. The runs have a frozen core, and on our test molecules r²SCAN's 2p shifts of Al, Si, P and S were on average 6 to 7% larger than all-electron PySCF's, by up to 0.6 eV, and some metals' were off by as large a share or more. A small shift whose initial- and final-state parts nearly cancel can be off by a larger one. A member with unlike atoms of an element gives the sort that its note names. Unless the quantity names an element, that atom can be of another element from one member to the next, as the one that binds comes first. Outside metals each face has its own zero, its vacuum level, so a change of binding energy between faces includes that of their potentials, and spectra wouldn't show it as it stands. Members can differ in their site and coverage, and their own records have the known errors."], "members": [{"member": "SiH2Cl2", "note": "2p3/2 of Si in Cl2Si, bonded to 2 Cl, and to 3 Rh of the surface; counted from free SiH2Cl2's Si bonded to 2 H and 2 Cl; its sort is unchecked against measurements", "r²SCAN": -3.29, "RPBE": -3.31, "PBEsol": -2.98}, {"member": "SiH2I2", "note": "2p3/2 of Si in SiH, bonded to H, and to 3 Rh of the surface; counted from free SiH2I2's Si bonded to 2 H and 2 I; its sort is unchecked against measurements", "r²SCAN": -3.85, "RPBE": -3.75, "PBEsol": -3.45}, {"member": "SiH2(NMe2)2", "note": "2p3/2 of Si in C4H12N2Si, bonded to 2 N, and to 3 Rh of the surface; counted from free SiH2(NMe2)2's Si bonded to 2 H and 2 N; its sort is unchecked against measurements", "r²SCAN": -1.25, "RPBE": -1.31, "PBEsol": -0.98}], "agreement": {"margin": 0.1, "all methods": {"on_each_member's_sign": {"agree": 3, "disagree": 0}, "on_each_pair's_order": {"agree": 3, "disagree": 0}}, "RPBE against r²SCAN": {"on_each_member's_sign": {"agree": 3, "disagree": 0}, "on_each_pair's_order": {"agree": 3, "disagree": 0}, "mean_difference": 0.00667, "mean_absolute_difference_as_percent_of_the_mean_size": 2.1, "mean_absolute_difference_in_changes_between_members_as_percent_of_their_mean_size": 6.2}, "PBEsol against r²SCAN": {"on_each_member's_sign": {"agree": 3, "disagree": 0}, "on_each_pair's_order": {"agree": 3, "disagree": 0}, "mean_difference": 0.327, "mean_absolute_difference_as_percent_of_the_mean_size": 11.7, "mean_absolute_difference_in_changes_between_members_as_percent_of_their_mean_size": 5.0}}}, {"quantity": "shift from the substrate's own line, of a surface atom that the species has changed, in eV", "methods_and_checks": ["Plane-wave PAW DFT in VASP 6.6.1, as the difference of total energies with and without a core hole, corrected on a surface for the hole's periodic images. Each functional takes the same structure, which r²SCAN+rVV10 in our DFT code relaxed, mostly from a learned potential's proposal. Each element's binding energies are tied to one measured line, so the functionals' agreement on their size shows little, and it's their changes between members that test them. The runs have a frozen core, and on our test molecules r²SCAN's 2p shifts of Al, Si, P and S were on average 6 to 7% larger than all-electron PySCF's, by up to 0.6 eV, and some metals' were off by as large a share or more. A small shift whose initial- and final-state parts nearly cancel can be off by a larger one. A member with unlike atoms of an element gives the sort that its note names. Unless the quantity names an element, that atom can be of another element from one member to the next, as the one that binds comes first. Outside metals each face has its own zero, its vacuum level, so a change of binding energy between faces includes that of their potentials, and spectra wouldn't show it as it stands. Members can differ in their site and coverage, and their own records have the known errors."], "members": [{"member": "SiH2Cl2", "note": "3d5/2 of surface Rh bonded to H and 9 Rh, and to Si of the species; its sort is unchecked against measurements", "r²SCAN": -0.09, "RPBE": -0.12, "PBEsol": -0.17}, {"member": "SiH2I2", "note": "3d5/2 of surface Rh bonded to 9 Rh, and to Si of the species; its sort is unchecked against measurements", "r²SCAN": -0.4, "RPBE": -0.41, "PBEsol": -0.43}, {"member": "SiH2(NMe2)2", "note": "3d5/2 of surface Rh bonded to 9 Rh, and to N and Si of the species; its sort is unchecked against measurements", "r²SCAN": -0.01, "RPBE": -0.05, "PBEsol": -0.05}], "agreement": {"margin": 0.1, "all methods": {"on_each_member's_sign": {"agree": 1, "disagree": 0, "too_close_to_tell": 2}, "on_each_pair's_order": {"agree": 2, "disagree": 0, "too_close_to_tell": 1}}, "RPBE against r²SCAN": {"on_each_member's_sign": {"agree": 1, "disagree": 0, "too_close_to_tell": 2}, "on_each_pair's_order": {"agree": 2, "disagree": 0, "too_close_to_tell": 1}, "mean_difference": -0.0267, "mean_absolute_difference_as_percent_of_the_mean_size": 16.0, "mean_absolute_difference_in_changes_between_members_as_percent_of_their_mean_size": 7.7}, "PBEsol against r²SCAN": {"on_each_member's_sign": {"agree": 1, "disagree": 0, "too_close_to_tell": 2}, "on_each_pair's_order": {"agree": 2, "disagree": 0, "too_close_to_tell": 1}, "mean_difference": -0.05, "mean_absolute_difference_as_percent_of_the_mean_size": 30.0, "mean_absolute_difference_in_changes_between_members_as_percent_of_their_mean_size": 12.8}}}]}